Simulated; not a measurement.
{"formula": "Ca2Mn3CuGe4", "space_group": "P-4m2", "property": "surface energy and work function", "of": {"face": "(1 0 1)", "terminations": ["half a plane of Ca, with MnCu at 0.99 Å beneath it as cut", "half a plane of Ca, with 2 Mn at 0.99 Å beneath it as cut"]}, "method": {"name": "r²SCAN on a slab", "program": "dft", "known_error": "In our r²SCAN tests on four faces of Fe and Ni, work functions were 0.25 to 1.0 eV too low, and Fe's mean surface energy matched measurement; other magnets' are untested."}, "notes": ["The slab was started in the crystal's magnetic order, and no other was tried at the face.", "The surface stress is rough: in our test on one face of a metal, it went from 0.8 to 1.9 N/m with the mesh and the thickness.", "The moments are sizes, for each element's outermost atoms, however deep those lie. Each is within a sphere whose radius is about 0.4 of its atom's shortest bond, so a change in that bond at the face changes the value by that alone.", "The cut leaves half of one plane on each side, and a face that ends in a whole plane can have very different values.", "The slab's two sides differ, so its energy and stress are their means, and any pair of numbers is in the order of the terminations.", "The slab is bare and stoichiometric. A learned potential (PET-OMat) chose its cut and starting positions, from which r²SCAN relaxed it, with its middle held. A reconstruction may have been missed, and no other thickness was tried.", "The remaining notes are on the crystal's structure and ground state.", "r²SCAN can give a metal moments that are too large, or that the real one lacks, and can choose the wrong order."], "structure": {"cell": {"a": 4.166, "c": 10.684}, "sites": [["Ca", "2g", 0, 0.5, 0.2546], ["Mn", "1a", 0, 0, 0], ["Mn", "1b", 0.5, 0.5, 0], ["Mn", "1c", 0.5, 0.5, 0.5], ["Cu", "1d", 0, 0, 0.5], ["Ge", "2g", 0, 0.5, 0.6274], ["Ge", "2g", 0, 0.5, 0.8641]], "relaxed_in": "r²SCAN", "starting_structure": "a calculated one, made by putting other elements into a structure from the Materials Project or the Crystallography Open Database and relaxing it with the learned potential PET-OMat", "slab": {"atoms": 30, "thickness_A": 11.6, "surface_cell": {"a": 4.17, "b": 11.47, "gamma": 90.0}}}, "values": {"mean_surface_energy_J_per_m2": 1.25, "work_function_eV": [3.02, 2.82], "mean_tensile_surface_stress_averaged_over_directions_N_per_m": -0.2, "outer_atoms_move_out_from_slab_middle_A": [{"Ca": -0.33}, {"Ca": -0.32}], "moment_within_spheres_of_topmost_atoms_μB": [{"Mn": 3.85}, {"Mn": 3.87}], "their_moment_within_spheres_in_the_crystal_μB": [{"Mn": 3.68}, {"Mn": 3.69}]}, "ground_state": {"method": "r²SCAN", "program": "dft", "energy_above_hull_meV_per_atom": 6, "magnetic_order": "ferrimagnetic"}, "notes_on_the_results": {"notes": ["The cut breaks 16.7 Ca–Ge (3.20 to 3.21 Å), 10.5 Ca–Mn (3.35 to 3.43 Å), 6.3 Ca–Cu (3.35 Å), 6.3 Mn–Ge (2.49 to 2.54 Å), 4.2 Mn–Cu (2.95 Å), 4.2 Mn–Mn (2.95 Å) and 2.1 Cu–Ge (2.49 Å) bonds per nm², for the two new faces together.", "Another cut of this face gives 1.24 J/m², as the mean of its two sides."]}, "run_times": {"this_property": ["The learned potential PET-OMat, first guess at the structure, which DFT may not use (10 atoms): 9 s on 4 vCPUs (Intel Xeon).", "The learned potential PET-OMat, screening and relaxations of candidate slabs, 4 runs (at most 96 atoms): from 22 s (1 face) to 3.5 min (13 faces) on 16 vCPUs (AMD EPYC), summing to 5.4 min.", "r²SCAN relaxation in a fixed cell, 5 runs (spin-polarised, cell with vacuum): from 42 s (10 atoms, 81 k-points, 4 steps) to 5.8 min (30 atoms, 36 k-points, 5 steps) on 16 vCPUs (Intel Xeon), summing to 17 min.", "r²SCAN single point, 9 runs (spin-polarised): from 48 s (10 atoms, 1,183 k-points) to 6.6 min (30 atoms, 65 k-points, cell with vacuum) on 16 vCPUs (Intel Xeon), summing to 22 min.", "Together these used 12 vCPU-hours.", "These runs were for 5 cuts of its faces together."]}}